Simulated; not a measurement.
{"guest": "Ge", "face": "ScSi(010)", "about": "Ge in place of Si, from the face inwards. That bears on whether it gathers at the face of a growing film of ScSi, or is buried in it. The face was cut from the crystal with a = 3.98, b = 9.87, c = 3.66 Å, with Sc outermost.", "method": "Plane-wave PAW DFT in VASP 6.6.1, with its usual datasets at 450 eV. rev-vdW-DF2 made the structures, from the proposals of the learned potential PET-MAD. RPBE, BEEF-vdW and r²SCAN+rVV10 are single points on those, with all lengths scaled to each one's own lattice. The face is an ideal one, in a small cell with no other defect, and energies are electronic unless they say otherwise. The slab is Sc24Si24, 12.5 Å thick with its lowest 16 atoms held, in a cell of 0.58 nm² by 26.1 Å. Its k-mesh is 3×3 for structures and 4×4 shifted for energies, which are extrapolated from a Gaussian smearing of 0.2 eV, and have a dipole correction. The slab's runs have no spin, and each state was tested for a magnet from one start in rev-vdW-DF2. Against rev-vdW-DF2's, lengths are +1.2% in RPBE, +0.1% in BEEF-vdW, +0.2% in r²SCAN+rVV10. The guest is counted from solid Ge, and the atom that it replaces from solid Si, which needn't be in equilibrium with this compound.", "search": "One Si atom was replaced in each of 3 of its planes. At each site, PET-MAD relaxed 32 starts up to 1.5 Å off the site, and DFT the lowest one or two that stayed within 2.4 Å of it and left the other atoms on theirs. Any structure in which whole planes of the film had slid was set aside, even if lower, since these values are for the unfaulted film. The guest may be lower between the atoms, on top of the face, or where a neighbour has filled the site, none of which is sought here, and nor is any barrier.", "known_errors": ["Our check against measurements, mostly quoted ones, had only lone atoms in pure metals, with no halogen and only two on a lattice site. It added the interstitials' zero-point energies. For the deepest H's energy against the enthalpy of solution in the bulk, in 14 cases (H), rev-vdW-DF2 was off by a mean 0.11 eV (24% of their mean size), and by 21% in the changes between them, which met our mark. The first figure is 42% in RPBE, 52% in BEEF-vdW and 23% in r²SCAN+rVV10. For the face's state against the deepest, beside the enthalpy of segregation, in 15 cases (C, S, Si and H), rev-vdW-DF2 was off by a mean 0.29 eV (23% of their mean size), and by 56% in the changes between them, which missed our mark. The first figure is 25% in RPBE, 25% in BEEF-vdW and 30% in r²SCAN+rVV10. Those on a lattice site were off by 0.70 eV (50%) and 0.75 eV (79%), against measurements that we had marked beforehand as weak.", "In random samples, the differences between a case's states and tops moved by a mean 0.01 eV (1% of their mean size) and at most 0.10 eV, in 174 cases, with two more k-points each way in rev-vdW-DF2. Lone atoms' formation energies then moved by a mean 0.01 eV (1% of their mean size) and at most 0.14 eV, in 171 cases. The Bader charges' grid wasn't tested.", "Our DFT code, a second code with its own datasets, differed on the energies between states and tops by a mean 0.02 eV (1% of their mean size) and at most 0.14 eV, in 122 cases, and in r²SCAN+rVV10 by a mean 0.02 eV (1% of their mean size) and at most 0.15 eV, in 122 cases. It didn't repeat the formation energies.", "On lattice sites, a larger slab moved those differences in rev-vdW-DF2 by a mean 0.11 eV (13% of their mean size) and at most 0.53 eV, in 18 cases, and the formation energies by a mean 0.09 eV (5% of their mean size) and at most 0.59 eV, in 20 cases.", "Between the atoms, a larger slab moved those differences in rev-vdW-DF2 by a mean 0.08 eV (4% of their mean size) and at most 0.37 eV, in 9 cases, and the formation energies by a mean 0.05 eV (4% of their mean size) and at most 0.20 eV, in 9 cases.", "With three times the starts, on the same potential, 1 of 119 states and 1 of 15 tops were new or over 0.05 eV lower."], "sites": [{"site_under_the_outermost_atoms_Å": 0.4, "the_guest_lies": "in the site", "formation_energy_eV": {"rev-vdW-DF2": -0.13, "RPBE": -0.06, "BEEF-vdW": -0.06, "r²SCAN+rVV10": -0.14, "range": "0.08 eV, of values near zero", "signs": "agree"}, "energy_over_that_at_5.4_Å_eV": {"rev-vdW-DF2": -0.15, "RPBE": -0.15, "BEEF-vdW": -0.18, "r²SCAN+rVV10": -0.11, "range": "0.07 eV, 47% of their mean size", "signs": "agree"}, "in_rev-vdW-DF2": {"move_off_the_site_Å": 0.15, "height_over_the_clean_face's_outermost_atoms_Å": -0.25, "nearest_neighbours_Å": {"Si": [2.59, 2.6], "Sc": [2.74, 2.74, 2.74, 2.74, 3.1, 3.1]}, "bader_charge_e": -1.26, "largest_move_of_a_film_atom_Å": 0.03, "it_and_its_neighbours_Å": "Ge 0.00 0.00 -0.25; Si 0.00 1.84 -2.08; Si 0.00 -1.84 -2.08; Sc -2.01 1.84 0.00; Sc -2.01 -1.84 0.00; Sc 2.01 1.84 0.00; Sc 2.01 -1.84 0.00; Sc -1.98 0.00 -2.62; Sc 1.98 0.00 -2.62"}}, {"site_under_the_outermost_atoms_Å": 2.1, "the_guest_lies": "in the site", "formation_energy_eV": {"rev-vdW-DF2": 0.01, "RPBE": 0.08, "BEEF-vdW": 0.11, "r²SCAN+rVV10": -0.03, "range": "0.14 eV, of values near zero", "signs": "too near zero to tell"}, "energy_over_that_at_5.4_Å_eV": {"rev-vdW-DF2": -0.01, "RPBE": -0.01, "BEEF-vdW": -0.01, "r²SCAN+rVV10": 0.0, "range": "0.01 eV, of values near zero", "signs": "too near zero to tell"}, "in_rev-vdW-DF2": {"move_off_the_site_Å": 0.05, "height_over_the_clean_face's_outermost_atoms_Å": -2.13, "nearest_neighbours_Å": {"Si": [2.56, 2.56], "Sc": [2.73, 2.77, 2.77, 2.77, 2.77, 2.92, 2.92]}, "bader_charge_e": -1.36, "largest_move_of_a_film_atom_Å": 0.04, "it_and_its_neighbours_Å": "Ge 0.00 0.00 -2.13; Si 0.00 -1.84 -0.35; Si 0.00 1.84 -0.35; Sc 0.00 0.00 -4.85; Sc 2.00 -1.84 -2.62; Sc 2.00 1.84 -2.62; Sc -2.00 -1.84 -2.62; Sc -2.00 1.84 -2.62; Sc 1.99 0.00 0.01; Sc -1.99 0.00 0.00"}}, {"site_under_the_outermost_atoms_Å": 5.4, "the_guest_lies": "in the site", "formation_energy_eV": {"rev-vdW-DF2": 0.02, "RPBE": 0.09, "BEEF-vdW": 0.12, "r²SCAN+rVV10": -0.03, "range": "0.15 eV, of values near zero", "signs": "too near zero to tell"}, "in_rev-vdW-DF2": {"move_off_the_site_Å": 0.06, "height_over_the_clean_face's_outermost_atoms_Å": -5.33, "nearest_neighbours_Å": {"Si": [2.5, 2.5], "Sc": [2.75, 2.77, 2.77, 2.77, 2.77, 2.99, 2.99]}, "bader_charge_e": -1.36, "largest_move_of_a_film_atom_Å": 0.04, "it_and_its_neighbours_Å": "Ge 0.00 0.00 -5.33; Si 0.00 1.85 -7.02; Si 0.00 -1.85 -7.02; Sc 0.00 0.00 -2.58; Sc -2.00 -1.84 -4.81; Sc -2.00 1.84 -4.81; Sc 2.00 -1.84 -4.81; Sc 2.00 1.84 -4.81; Sc -1.99 0.00 -7.57; Sc 1.99 0.00 -7.57"}}], "doubts": ["Some of these results are doubtful; see the notes after them."], "notes_on_the_results": {"doubts": ["The state at 0.4 Å may be a magnet, as its test with spin gave no usable energy.", "The state at 2.1 Å may be a magnet, as its test with spin gave no usable energy.", "The state at 5.4 Å may be a magnet, as its test with spin gave no usable energy."]}, "run_times": ["rev-vdW-DF2 single points on a crystal at several volumes in VASP, 3 runs (2 to 4 atoms): 395 to 756 s each on 16 vCPUs (AMD EPYC).", "RPBE single points on a crystal at several volumes in VASP, 3 runs (2 to 4 atoms): 23 to 237 s each on 16 vCPUs (AMD EPYC).", "BEEF-vdW single points on a crystal at several volumes in VASP, 3 runs (2 to 4 atoms): 395 to 801 s each on 16 vCPUs (AMD EPYC, Intel Xeon).", "r²SCAN+rVV10 single points on a crystal at several volumes in VASP, 3 runs (2 to 4 atoms): 207 to 716 s each on 16 vCPUs (AMD EPYC, Intel Xeon).", "a search with the learned potential PET-MAD, 4 runs (48 atoms): 32 to 43 s each on 16 vCPUs (AMD EPYC).", "rev-vdW-DF2 relaxation of a slab in VASP, with the learned potential PET-MAD choosing the steps, 5 runs (48 atoms): 465 to 656 s each on 16 vCPUs (AMD EPYC, Intel Xeon).", "rev-vdW-DF2 single point on a slab in VASP, with Bader's charges by critic2, 4 runs (48 atoms): 404 to 594 s each on 16 vCPUs (AMD EPYC, Intel Xeon).", "RPBE, BEEF-vdW and r²SCAN+rVV10 single points on a slab in VASP, 4 runs (48 atoms): 854 to 1,568 s each on 16 vCPUs (AMD EPYC, Intel Xeon).", "rev-vdW-DF2 test for spin in VASP, 4 runs (48 atoms): 1,075 to 3,139 s each on 16 vCPUs (AMD EPYC, Intel Xeon)."]}